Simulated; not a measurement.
{"formula": "Mg3NiIr2In3", "space_group": "P-62m", "property": "optical response and colour of a metal", "method": {"name": "r²SCAN", "program": "dft", "known_error": "In our tests on 21 metals, its reflectance near 633 nm missed the measured one by 4 percentage points in the median, but by 19 to 28 in copper, TiN and AuAl₂, and in an earlier test by 38 in VN."}, "notes": ["The spectrum is that of independent particles, without local fields or spin–orbit coupling. The free electrons' damping isn't calculated, but taken as 0.1 eV. The transitions between bands are smeared by 0.1 eV, and their lifetimes, which would smooth peaks and dips, are left out.", "A reflectance is a flat surface's at normal incidence, and the colour is that of its mirror reflection in daylight. They and ε are means over polarisations. The film is free-standing and has that mean ε, and the sunlight is AM1.5G. The sphere is far smaller than the wavelength, and a value for a range is a mean over photon energy. The dip is the lowest clear local minimum from 390 to 750 nm, and its place is only rough.", "The lowest plasmon is taken as the first energy at which ε₁ rises through zero with an ε₂ under 2, or under 5 if that zero is sharp. The strongest peak of energy loss can lie far higher. Over 8 eV ε₁ often grazes zero, so the plasmon can be many eV wide, and another zero could have counted. Its energy hasn't been tested against measurement."], "values": {"unscreened_plasma_energy_of_free_electrons_eV": 4.73, "least_unscreened_plasma_energy_over_polarisations_eV": 3.68, "polarisation_of_plasmon_and_onset": "across c", "lowest_plasmon_eV": 14.3, "interband_onset_eV": null, "reflectance_percent": {"450 nm": 47, "550 nm": 57, "633 nm": 62, "650 nm": 63}, "permittivity_at_633_nm": {"ε1": -7.9, "ε2": 15}, "dip_in_reflectance": {"wavelength_nm": 440, "reflectance_percent": 46}, "interband_ε2": {"0.5 eV": 102, "0.75 eV": 46, "1 eV": 45, "1.25 eV": 29, "1.5 eV": 21, "2 eV": 14, "3 eV": 12, "5 eV": 5.9}, "plasmonic_quality_−ε1/ε2_at_633_nm": 0.53, "colour_CIELAB": {"L*": 80, "a*": 1, "b*": 9, "C*": 9}, "sunlight_absorbed_by_an_opaque_piece_percent": 35, "daylight_through_a_10_nm_film_percent": 32, "width_of_hyperbolic_range_eV": 0.0, "absorption_of_a_small_sphere_in_water_um2_per_um3": {"400 to 700 nm": 20, "700 to 1350 nm": 4.4}, "mean_interband_ε2_from_800_to_2500_nm": 43}, "structure": {"cell": {"a": 7.582, "c": 3.135}, "sites": [["Mg", "3f", 0.3912, 0, 0], ["Ni", "1a", 0, 0, 0], ["Ir", "2d", "1/3", "2/3", 0.5], ["In", "3g", 0.7234, 0, 0.5]], "relaxed_in": "r²SCAN", "starting_structure": "a calculated one from the Alexandria database"}, "ground_state": {"method": "r²SCAN", "program": "dft", "energy_above_hull_meV_per_atom": 73, "magnetic_order": "none"}, "notes_on_the_results": {"notes": ["The free electrons' plasma energy is 4.73 eV (5.2 across c and 3.7 along c). The plasmon is given for light polarised across c, where the crystal conducts best. With the transitions between bands, the lowest plasmon lies at 14.30 eV, where that polarisation's ε₁ rises through zero and ε₂, with the free electrons' part, is 0.87.", "Up to 8 eV, the mean ε₂ of the transitions between bands has a local peak of 14 at 3.2 eV. For light polarised across c, the ε₂ of the transitions between bands is already over 1 at 0.3 eV, the lowest energy that is looked at, so no onset is given. A clear window, in which it stays under 1 just above the plasmon, is looked for only where the plasmon lies under 5 eV.", "At 633 nm, by axis, ε is −11 + 15i across c and −2.3 + 15i along c. Depending on the polarisation, it reflects 66% across c and 52% along c, a contrast of 14 points.", "The absorption of a small sphere of it in water has no strong, clear peak between 0.5 and 5 eV, but rises to 88 μm² per μm³ by 5 eV. The sphere's plasmon needs ε₁ near −3.5 and a small ε₂.", "From 2.30 eV to 3.35 eV, ε₁ is negative for one polarisation and positive for another. But to count as hyperbolic it has to be larger in size than ε₂ in both, and no such range is 0.05 eV wide. Within that stretch it comes nearest at 2.75 eV, where ε is −3.1 + 9.6i across c and 4.1 + 13i along c."]}, "run_times": {"this_property": ["r²SCAN single point with independent-particle optics (9 atoms, 504 k-points, 124 bands, k·p interpolation between the k-points): 1.9 min on 4 vCPUs (AMD EPYC)."]}}